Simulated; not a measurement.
{"formula": "FeGa2F9", "space_group": "P-3m1", "property": "effective masses", "method": {"name": "r²SCAN+U without spin–orbit coupling or phonons, as the bare bands' conductivity masses, averaged over each edge's carriers at 300 K", "program": "The DFT code and BoltzTraP2 26.3.1"}, "notes": ["A carrier's mass is the harmonic mean over directions.", "The distance to the next band is the least at one k-point, among the states within 0.1 eV of the edge.", "The masses are averaged over magnetic domains.", "The moments are held in their order, which a real crystal may have lost at 300 K. Another order, even of nearly the same energy, can halve or double a heavy mass.", "Values are capped at 50 mₑ. A heavier mass is only rough, and the interpolation's noise can make it far too light.", "These masses can depend strongly on the U, and with the same U two codes differed by a quarter in one of our tests. Real carriers in such a crystal may hop as small polarons, which are left out.", "The remaining notes are on the crystal's structure and ground state.", "In our tests on five chlorides and bromides, the gap in r²SCAN with a U was up to 1.5 eV too narrow. We have tested no fluoride, whose gap may be several eV too narrow.", "r²SCAN+U can choose the wrong magnetic order, or give one to a crystal that really has none."], "caution": "Some of these results are doubtful; see the notes after them.", "structure": {"cell": {"a": 5.366, "c": 6.575}, "sites": [["Fe", "1a", 0, 0, 0], ["Ga", "2d", "1/3", "2/3", 0.3366], ["F", "3f", 0.5, 0, 0.5], ["F", "6i", 0.1688, 0.8312, 0.1704]], "relaxed_in": "r²SCAN+U (U = 2.5 eV on Fe)", "starting_structure": "a calculated one, made by putting other elements into a structure from the Materials Project or the Crystallography Open Database and relaxing it with the learned potential PET-OMat"}, "values": {"electron_mass_mₑ": "over 50", "electron_masses_by_direction_mₑ": {"in the ab plane": 46, "along c": "over 50"}, "electron_density_of_states_mass_mₑ": 29, "effective_density_of_conduction_states_at_300_K_per_cm3": 4e+21, "distance_to_the_next_conduction_band_of_its_spin_eV": 0.0, "hole_mass_mₑ": 1.7, "hole_masses_by_direction_mₑ": {"in the ab plane": 1.6, "along c": 2.2}, "hole_density_of_states_mass_mₑ": 3.4, "effective_density_of_valence_states_at_300_K_per_cm3": 1.6e+20, "distance_to_the_next_valence_band_of_its_spin_eV": 0.21}, "ground_state": {"method": "r²SCAN+U", "program": "dft", "energy_above_hull_meV_per_atom": 28, "magnetic_order": "antiferromagnetic"}, "notes_on_the_results": {"notes": ["Electrons: 46.0 mₑ in the ab plane and 1200 along c, with a harmonic mean of 68. Their density-of-states mass, with all bands and valleys, is 29.2 mₑ. At the edge's own wavevector, the next band of its spin lies 0.03 eV higher. Among the states within 0.1 eV of the edge, that vertical distance falls to zero.", "The magnetic cell is twice as large as the crystal's primitive cell. That folds the bands, so the next band can be the same one, brought from another wavevector."], "on_the_method": {"known_error": "We have no test on magnets or on bands as narrow as its electrons', whose masses depend strongly on the functional and the U, and whose real carriers often hop as small polarons."}}, "run_times": {"this_property": ["r²SCAN+U single point with band energies, 6 runs (24 atoms, 144 k-points, spin-polarised): from 25 s (bands at 2 k-points) to 2.8 min (bands at 320 k-points) on 16 vCPUs, summing to 7.3 min.", "BoltzTraP2, band interpolation and Boltzmann transport (24 atoms, 18 bands, 483 irreducible k-points): 13 s on 4 vCPUs (AMD EPYC).", "Together these used 2.0 vCPU-hours."]}}